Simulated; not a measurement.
{"material": "amorphous Hf₀.₆Ta₀.₄O₁.₆N₀.₄ on 4H-SiC", "family": "amorphous insulators on GaN and silicon carbide", "design": {"channel": "4H-SiC", "host": "Hf", "guest": "Ta", "share": 0.4, "nitrogen": 0.2}, "what": "one periodic stack of amorphous Hf₀.₆Ta₀.₄O₁.₆N₀.₄ and 4H-SiC(0001), with two interfaces", "formula": "Hf19Ta13C120H24N15O60Si120", "method": "Quenched from the melt with the learned potential PET-MAD, and partly relaxed in r²SCAN with the channel's inner planes held. The barriers use this stack's line-up, HSE06 edges for the channel, and dielectric-dependent PBE0 edges for the vibrating glass. The channel is two mirrored halves, whose backs are capped with hydrogen and face each other across a gap.", "check_against_measurements": {"summary": "Barriers for holes were compared with 18 photoemission values from three groups, mostly of simple oxides on GaN. A change of insulator within one group's values was 0.63 eV off, against 1.03 eV for predicting no change, but among the metal oxides alone it was hardly better than predicting no change. Barriers for electrons failed the same check (1.6 eV off, no better than no change), and oxynitrides, the interface's own dipole and the other properties are unchecked.", "properties": {"barrier for holes": {"bar": "missed, with an error in a change of 0.63 eV, where 0.5 was allowed and predicting no change gives 1.03", "least_change_taken_as_resolved": "0.65 eV"}}, "failed": {"barrier for electrons": "an error in a change of 1.63 eV, against a bar of 0.50 and 1.60 for predicting no change"}}, "known_limit": "Against 12 measured cases on GaN and SiC, ten of this method's conduction edges were within about 0.8 eV, as often high as low. MgO's was about 3 eV too low, and that of an oxide of Al and Ti 1.5 eV too high. So a change in the barrier for electrons between insulators was no better than predicting none.", "caveats": ["By our own rule, a cell is partly crystallised if its cations' strongest Bragg peak is over half a perfect crystal's. Glassy ones have 0.15 to 0.4 of it, and some lie between.", "The hybrid's gaps of these glasses can miss those of real films by about 2 eV either way. Silica's is 9.9 eV against a measured 8.9 (Afanas'ev and Stesmans, 2000), and MgO's barriers on GaN are 2.3 eV for holes and 0.1 for electrons, against a measured 1.2 and 2.8 (Supardan and colleagues, 2019)."], "against_photoemission": "This very pair wasn't compared. In the check's HfO₂ on 4H-SiC, the insulator's conduction edge over the channel's valence edge is 0.23 eV above one group's measured value, and the barrier for holes is 0.57 eV above one group's measured value. Nitrogen moves the valence edge, and this design may miss by another amount.", "quench_ps": 13.8, "partly_crystallised": false, "strongest_bragg_peak_of_the_cations": 0.225, "barriers_ev": {"electrons": -0.083, "holes": 1.365}, "r2scan_gap_at_one_k_point_ev": 2.412, "largest_force_left_ev_angstrom": 0.161, "structure_from_learned_potential": {"lattice_angstrom": [[9.228, 5.328, 0.0], [-9.228, 5.328, 0.0], [0.0, 0.0, 43.881]], "sites_fractional": [["Si", 0.9982, 0.504, 0.6239], ["Si", 0.1669, 0.8398, 0.6257], ["Si", 0.9936, 0.0015, 0.626], ["Si", 0.1637, 0.3408, 0.6248], ["Si", 0.3315, 0.6711, 0.6228], ["Si", 0.3298, 0.1687, 0.6263], ["Si", 0.4963, 0.5053, 0.6258], ["Si", 0.6634, 0.8364, 0.6243], ["Si", 0.4976, 0.0015, 0.6238], ["Si", 0.6623, 0.3337, 0.6259], ["Si", 0.8317, 0.6712, 0.6245], ["Si", 0.8317, 0.1724, 0.6257], ["C", 0.1633, 0.6709, 0.6104], ["C", 0.3322, 0.0041, 0.6103], ["C", 0.1627, 0.1697, 0.6123], ["C", 0.3308, 0.5023, 0.6097], ["C", 0.4994, 0.8369, 0.6093], ["C", 0.4972, 0.3364, 0.6121], ["C", 0.6651, 0.6697, 0.6104], ["C", 0.8305, 0.0045, 0.6109], ["C", 0.6651, 0.17, 0.6105], ["C", 0.8297, 0.5022, 0.611], ["C", 0.9986, 0.8374, 0.6109], ["C", 0.9968, 0.3369, 0.6102], ["Si", 0.1658, 0.6675, 0.5672], ["Si", 0.3331, 0.0008, 0.5674], ["Si", 0.1659, 0.167, 0.5681], ["Si", 0.3329, 0.5, 0.5671], ["Si", 0.5003, 0.8341, 0.5668], ["Si", 0.4995, 0.3336, 0.5681], ["Si", 0.6663, 0.667, 0.5673], ["Si", 0.8329, 0.0009, 0.5676], ["Si", 0.6665, 0.1674, 0.5674], ["Si", 0.8324, 0.5002, 0.5674], ["Si", 0.9998, 0.8342, 0.5676], ["Si", 0.9994, 0.3338, 0.5672], ["C", 0.1667, 0.5, 0.5529], ["C", 0.3333, 0.8333, 0.5529], ["C", 0.1667, 1.0, 0.5529], ["C", 0.3333, 0.3333, 0.5529], ["C", 0.5, 0.6667, 0.5529], ["C", 0.5, 0.1667, 0.5529], ["C", 0.6667, 0.5, 0.5529], ["C", 0.8333, 0.8333, 0.5529], ["C", 0.6667, 1.0, 0.5529], ["C", 0.8333, 0.3333, 0.5529], ["C", 0.0, 0.6667, 0.5529], ["C", 0.0, 0.1667, 0.5529], ["Si", 0.1667, 0.5, 0.5098], ["Si", 0.3333, 0.8333, 0.5098], ["Si", 0.1667, 1.0, 0.5098], ["Si", 0.3333, 0.3333, 0.5098], ["Si", 0.5, 0.6667, 0.5098], ["Si", 0.5, 0.1667, 0.5098], ["Si", 0.6667, 0.5, 0.5098], ["Si", 0.8333, 0.8333, 0.5098], ["Si", 0.6667, 1.0, 0.5098], ["Si", 0.8333, 0.3333, 0.5098], ["Si", 0.0, 0.6667, 0.5098], ["Si", 0.0, 0.1667, 0.5098], ["C", 0.1667, 0.6667, 0.4954], ["C", 0.3333, 0.0, 0.4954], ["C", 0.1667, 0.1667, 0.4954], ["C", 0.3333, 0.5, 0.4954], ["C", 0.5, 0.8333, 0.4954], ["C", 0.5, 0.3333, 0.4954], ["C", 0.6667, 0.6667, 0.4954], ["C", 0.8333, 0.0, 0.4954], ["C", 0.6667, 0.1667, 0.4954], ["C", 0.8333, 0.5, 0.4954], ["C", 0.0, 0.8333, 0.4954], ["C", 0.0, 0.3333, 0.4954], ["Si", 0.1667, 0.6667, 0.4524], ["Si", 0.3333, 0.0, 0.4524], ["Si", 0.1667, 0.1667, 0.4524], ["Si", 0.3333, 0.5, 0.4524], ["Si", 0.5, 0.8333, 0.4524], ["Si", 0.5, 0.3333, 0.4524], ["Si", 0.6667, 0.6667, 0.4524], ["Si", 0.8333, 0.0, 0.4524], ["Si", 0.6667, 0.1667, 0.4524], ["Si", 0.8333, 0.5, 0.4524], ["Si", 0.0, 0.8333, 0.4524], ["Si", 0.0, 0.3333, 0.4524], ["C", 1.0, 0.5, 0.4382], ["C", 0.1667, 0.8333, 0.4382], ["C", 0.0, 0.0, 0.4382], ["C", 0.1667, 0.3333, 0.4382], ["C", 0.3333, 0.6667, 0.4382], ["C", 0.3333, 0.1667, 0.4382], ["C", 0.5, 0.5, 0.4382], ["C", 0.6667, 0.8333, 0.4382], ["C", 0.5, 1.0, 0.4382], ["C", 0.6667, 0.3333, 0.4382], ["C", 0.8333, 0.6667, 0.4382], ["C", 0.8333, 0.1667, 0.4382], ["Si", 1.0, 0.5, 0.395], ["Si", 0.1667, 0.8333, 0.395], ["Si", 0.0, 0.0, 0.395], ["Si", 0.1667, 0.3333, 0.395], ["Si", 0.3333, 0.6667, 0.395], ["Si", 0.3333, 0.1667, 0.395], ["Si", 0.5, 0.5, 0.395], ["Si", 0.6667, 0.8333, 0.395], ["Si", 0.5, 1.0, 0.395], ["Si", 0.6667, 0.3333, 0.395], ["Si", 0.8333, 0.6667, 0.395], ["Si", 0.8333, 0.1667, 0.395], ["C", 0.1667, 0.6667, 0.3806], ["C", 0.3333, 0.0, 0.3806], ["C", 0.1667, 0.1667, 0.3806], ["C", 0.3333, 0.5, 0.3806], ["C", 0.5, 0.8333, 0.3806], ["C", 0.5, 0.3333, 0.3806], ["C", 0.6667, 0.6667, 0.3806], ["C", 0.8333, 0.0, 0.3806], ["C", 0.6667, 0.1667, 0.3806], ["C", 0.8333, 0.5, 0.3806], ["C", 0.0, 0.8333, 0.3806], ["C", 0.0, 0.3333, 0.3806], ["H", 0.1667, 0.6667, 0.3562], ["H", 0.3333, 0.0, 0.3562], ["H", 0.1667, 0.1667, 0.3562], ["H", 0.3333, 0.5, 0.3562], ["H", 0.5, 0.8333, 0.3562], ["H", 0.5, 0.3333, 0.3562], ["H", 0.6667, 0.6667, 0.3562], ["H", 0.8333, 0.0, 0.3562], ["H", 0.6667, 0.1667, 0.3562], ["H", 0.8333, 0.5, 0.3562], ["H", 0.0, 0.8333, 0.3562], ["H", 0.0, 0.3333, 0.3562], ["Si", 0.0004, 0.4993, 0.9984], ["Si", 0.1662, 0.8334, 0.0023], ["Si", 0.0006, 0.9996, 0.0008], ["Si", 0.167, 0.3339, 0.9984], ["Si", 0.3327, 0.6674, 0.9997], ["Si", 0.329, 0.1621, 0.0009], ["Si", 0.4981, 0.4964, 0.9992], ["Si", 0.6648, 0.8311, 0.0002], ["Si", 0.5018, 0.001, 0.0006], ["Si", 0.6662, 0.3302, 0.9992], ["Si", 0.8303, 0.67, 0.9986], ["Si", 0.8337, 0.1656, 0.0015], ["C", 0.1658, 0.6652, 0.0141], ["C", 0.3345, 0.9997, 0.0151], ["C", 0.1654, 0.1672, 0.0145], ["C", 0.3334, 0.501, 0.0136], ["C", 0.4989, 0.8325, 0.014], ["C", 0.4993, 0.3299, 0.0135], ["C", 0.6633, 0.6641, 0.0142], ["C", 0.8328, 0.9981, 0.0142], ["C", 0.6677, 0.167, 0.015], ["C", 0.8326, 0.5009, 0.0118], ["C", 0.9982, 0.8323, 0.0149], ["C", 0.0002, 0.3334, 0.0138], ["Si", 0.1664, 0.6658, 0.0574], ["Si", 0.3338, 0.0003, 0.0578], ["Si", 0.1664, 0.1671, 0.0574], ["Si", 0.3334, 0.5004, 0.0569], ["Si", 0.4996, 0.8327, 0.0573], ["Si", 0.5001, 0.3328, 0.0571], ["Si", 0.6658, 0.666, 0.0571], ["Si", 0.8334, 0.9996, 0.0575], ["Si", 0.6668, 0.1671, 0.0577], ["Si", 0.8332, 0.5002, 0.0564], ["Si", 0.9992, 0.8329, 0.0576], ["Si", 0.0004, 0.3337, 0.057], ["C", 0.1667, 0.5, 0.0716], ["C", 0.3333, 0.8333, 0.0716], ["C", 0.1667, 1.0, 0.0716], ["C", 0.3333, 0.3333, 0.0716], ["C", 0.5, 0.6667, 0.0716], ["C", 0.5, 0.1667, 0.0716], ["C", 0.6667, 0.5, 0.0716], ["C", 0.8333, 0.8333, 0.0716], ["C", 0.6667, 1.0, 0.0716], ["C", 0.8333, 0.3333, 0.0716], ["C", 0.0, 0.6667, 0.0716], ["C", 0.0, 0.1667, 0.0716], ["Si", 0.1667, 0.5, 0.1148], ["Si", 0.3333, 0.8333, 0.1148], ["Si", 0.1667, 1.0, 0.1148], ["Si", 0.3333, 0.3333, 0.1148], ["Si", 0.5, 0.6667, 0.1148], ["Si", 0.5, 0.1667, 0.1148], ["Si", 0.6667, 0.5, 0.1148], ["Si", 0.8333, 0.8333, 0.1148], ["Si", 0.6667, 1.0, 0.1148], ["Si", 0.8333, 0.3333, 0.1148], ["Si", 0.0, 0.6667, 0.1148], ["Si", 0.0, 0.1667, 0.1148], ["C", 0.1667, 0.6667, 0.1291], ["C", 0.3333, 0.0, 0.1291], ["C", 0.1667, 0.1667, 0.1291], ["C", 0.3333, 0.5, 0.1291], ["C", 0.5, 0.8333, 0.1291], ["C", 0.5, 0.3333, 0.1291], ["C", 0.6667, 0.6667, 0.1291], ["C", 0.8333, 0.0, 0.1291], ["C", 0.6667, 0.1667, 0.1291], ["C", 0.8333, 0.5, 0.1291], ["C", 0.0, 0.8333, 0.1291], ["C", 0.0, 0.3333, 0.1291], ["Si", 0.1667, 0.6667, 0.1722], ["Si", 0.3333, 0.0, 0.1722], ["Si", 0.1667, 0.1667, 0.1722], ["Si", 0.3333, 0.5, 0.1722], ["Si", 0.5, 0.8333, 0.1722], ["Si", 0.5, 0.3333, 0.1722], ["Si", 0.6667, 0.6667, 0.1722], ["Si", 0.8333, 0.0, 0.1722], ["Si", 0.6667, 0.1667, 0.1722], ["Si", 0.8333, 0.5, 0.1722], ["Si", 0.0, 0.8333, 0.1722], ["Si", 0.0, 0.3333, 0.1722], ["C", 1.0, 0.5, 0.1864], ["C", 0.1667, 0.8333, 0.1864], ["C", 0.0, 0.0, 0.1864], ["C", 0.1667, 0.3333, 0.1864], ["C", 0.3333, 0.6667, 0.1864], ["C", 0.3333, 0.1667, 0.1864], ["C", 0.5, 0.5, 0.1864], ["C", 0.6667, 0.8333, 0.1864], ["C", 0.5, 1.0, 0.1864], ["C", 0.6667, 0.3333, 0.1864], ["C", 0.8333, 0.6667, 0.1864], ["C", 0.8333, 0.1667, 0.1864], ["Si", 1.0, 0.5, 0.2295], ["Si", 0.1667, 0.8333, 0.2295], ["Si", 0.0, 0.0, 0.2295], ["Si", 0.1667, 0.3333, 0.2295], ["Si", 0.3333, 0.6667, 0.2295], ["Si", 0.3333, 0.1667, 0.2295], ["Si", 0.5, 0.5, 0.2295], ["Si", 0.6667, 0.8333, 0.2295], ["Si", 0.5, 1.0, 0.2295], ["Si", 0.6667, 0.3333, 0.2295], ["Si", 0.8333, 0.6667, 0.2295], ["Si", 0.8333, 0.1667, 0.2295], ["C", 0.1667, 0.6667, 0.2439], ["C", 0.3333, 0.0, 0.2439], ["C", 0.1667, 0.1667, 0.2439], ["C", 0.3333, 0.5, 0.2439], ["C", 0.5, 0.8333, 0.2439], ["C", 0.5, 0.3333, 0.2439], ["C", 0.6667, 0.6667, 0.2439], ["C", 0.8333, 0.0, 0.2439], ["C", 0.6667, 0.1667, 0.2439], ["C", 0.8333, 0.5, 0.2439], ["C", 0.0, 0.8333, 0.2439], ["C", 0.0, 0.3333, 0.2439], ["H", 0.1667, 0.6667, 0.2683], ["H", 0.3333, 0.0, 0.2683], ["H", 0.1667, 0.1667, 0.2683], ["H", 0.3333, 0.5, 0.2683], ["H", 0.5, 0.8333, 0.2683], ["H", 0.5, 0.3333, 0.2683], ["H", 0.6667, 0.6667, 0.2683], ["H", 0.8333, 0.0, 0.2683], ["H", 0.6667, 0.1667, 0.2683], ["H", 0.8333, 0.5, 0.2683], ["H", 0.0, 0.8333, 0.2683], ["H", 0.0, 0.3333, 0.2683], ["N", 0.1791, 0.3451, 0.9596], ["Hf", 0.6516, 0.1365, 0.6899], ["N", 0.3475, 0.9566, 0.854], ["Ta", 0.7789, 0.8053, 0.9309], ["O", 0.3217, 0.1595, 0.6636], ["N", 0.7736, 0.2261, 0.8417], ["O", 0.6661, 0.4924, 0.7878], ["Hf", 0.0695, 0.8968, 0.7573], ["N", 0.6706, 0.3319, 0.6664], ["O", 0.0056, 0.9919, 0.963], ["N", 0.8333, 0.6724, 0.6651], ["O", 0.2601, 0.6679, 0.8357], ["O", 0.4581, 0.079, 0.7173], ["O", 0.4842, 0.3388, 0.9002], ["Hf", 0.4477, 0.6466, 0.6908], ["N", 0.1085, 0.3641, 0.8369], ["N", 0.2207, 0.0999, 0.738], ["O", 0.9663, 0.8506, 0.9136], ["Hf", 0.1825, 0.7642, 0.8689], ["O", 0.1293, 0.2421, 0.7813], ["O", 0.4889, 0.4741, 0.9623], ["O", 0.6423, 0.6535, 0.9078], ["N", 0.7311, 0.6865, 0.8373], ["Hf", 0.9196, 0.7094, 0.8196], ["O", 0.0405, 0.8098, 0.8545], ["O", 0.3865, 0.4956, 0.7249], ["Hf", 0.3726, 0.1541, 0.8682], ["O", 0.8224, 0.6929, 0.9621], ["O", 0.5461, 0.3276, 0.8453], ["Ta", 0.6814, 0.1623, 0.939], ["O", 0.1756, 0.8571, 0.6625], ["N", 0.9002, 0.4144, 0.7178], ["O", 0.6621, 0.7513, 0.7779], ["O", 0.3356, 0.6874, 0.8977], ["O", 0.7263, 0.0665, 0.7227], ["O", 0.8782, 0.0286, 0.8445], ["O", 0.0725, 0.506, 0.8909], ["Ta", 0.2566, 0.2992, 0.7476], ["Hf", 0.0668, 0.1321, 0.8206], ["O", 0.9658, 0.9821, 0.6634], ["O", 0.6675, 0.309, 0.9608], ["O", 0.2195, 0.1658, 0.8485], ["O", 0.2242, 0.8552, 0.9118], ["Hf", 0.168, 0.4987, 0.9346], ["O", 0.4504, 0.8139, 0.7178], ["O", 0.6677, 0.2677, 0.7631], ["O", 0.9113, 0.3651, 0.7848], ["Hf", 0.42, 0.8807, 0.818], ["Ta", 0.4906, 0.4098, 0.8102], ["O", 0.4577, 0.8323, 0.7745], ["Ta", 0.8252, 0.4659, 0.7535], ["Hf", 0.4291, 0.1359, 0.7611], ["O", 0.8292, 0.182, 0.6633], ["Hf", 0.397, 0.8515, 0.9281], ["O", 0.4013, 0.4764, 0.7822], ["O", 0.5566, 0.0211, 0.9042], ["N", 0.5944, 0.8839, 0.8387], ["O", 0.4908, 0.522, 0.6623], ["Ta", 0.0665, 0.4071, 0.6958], ["O", 0.8233, 0.1602, 0.9635], ["N", 0.7354, 0.529, 0.7245], ["Hf", 0.6291, 0.8854, 0.7457], ["O", 0.1906, 0.5866, 0.7744], ["O", 0.7736, 0.9536, 0.9073], ["O", 0.1513, 0.3613, 0.6618], ["O", 0.2058, 0.5792, 0.7107], ["O", 0.5275, 0.0878, 0.8004], ["N", 0.647, 0.7368, 0.7169], ["O", 0.9334, 0.8785, 0.7235], ["O", 0.1733, 0.8468, 0.9652], ["O", 0.0164, 0.5, 0.9612], ["Hf", 0.2753, 0.5106, 0.865], ["O", 0.3719, 0.2212, 0.7977], ["O", 0.1059, 0.291, 0.7219], ["O", 0.6629, 0.8301, 0.6621], ["O", 0.9893, 0.5018, 0.6623], ["O", 0.2424, 0.1139, 0.9083], ["Ta", 0.7412, 0.8512, 0.8165], ["N", 0.9703, 0.5451, 0.8346], ["Hf", 0.3433, 0.3223, 0.9348], ["Ta", 0.0836, 0.4887, 0.8091], ["O", 0.3379, 0.6813, 0.6591], ["O", 0.2641, 0.4111, 0.9039], ["O", 0.8084, 0.241, 0.902], ["O", 0.9532, 0.6575, 0.7735], ["O", 0.3073, 0.1479, 0.9633], ["Ta", 0.8884, 0.4012, 0.8685], ["O", 0.4421, 0.4988, 0.8472], ["O", 0.4626, 0.33, 0.7442], ["O", 0.1554, 0.8197, 0.7234], ["O", 0.3266, 0.6746, 0.9606], ["N", 0.5141, 0.0061, 0.9615], ["Ta", 0.8159, 0.4974, 0.6861], ["O", 0.2652, 0.9129, 0.7761], ["N", 0.9671, 0.9146, 0.7998], ["O", 0.7621, 0.035, 0.7863], ["Hf", 0.579, 0.5612, 0.7479], ["Ta", 0.8199, 0.8222, 0.6881], ["Hf", 0.2772, 0.7508, 0.7452], ["O", 0.6672, 0.831, 0.9628], ["Hf", 0.7228, 0.04, 0.8715], ["O", 0.5045, 0.0039, 0.6612], ["Ta", 0.1345, 0.9593, 0.9357], ["Hf", 0.622, 0.5168, 0.875], ["O", 0.7891, 0.4878, 0.8838], ["Ta", 0.7335, 0.186, 0.7987], ["Hf", 0.2663, 0.0079, 0.6952]]}, "structure_after_r2scan": {"lattice_angstrom": [[9.228, 5.328, 0.0], [-9.228, 5.328, 0.0], [0.0, 0.0, 43.881]], "sites_fractional": [["Si", 0.9988, 0.5004, 0.6238], ["Si", 0.1663, 0.8343, 0.6244], ["Si", 0.9928, 0.9967, 0.6255], ["Si", 0.1645, 0.3374, 0.6242], ["Si", 0.3311, 0.6671, 0.6236], ["Si", 0.3287, 0.1633, 0.6266], ["Si", 0.4959, 0.5004, 0.6249], ["Si", 0.6631, 0.8327, 0.6241], ["Si", 0.4969, 0.9999, 0.6248], ["Si", 0.661, 0.3294, 0.6251], ["Si", 0.8309, 0.6673, 0.6241], ["Si", 0.8333, 0.1687, 0.6248], ["C", 0.1638, 0.6665, 0.6101], ["C", 0.3323, 0.0009, 0.6101], ["C", 0.1625, 0.1661, 0.6124], ["C", 0.3311, 0.5, 0.6095], ["C", 0.4984, 0.8348, 0.6102], ["C", 0.4956, 0.3317, 0.6117], ["C", 0.6644, 0.6664, 0.6101], ["C", 0.8303, 0.0008, 0.6105], ["C", 0.6649, 0.1658, 0.6107], ["C", 0.83, 0.4989, 0.6109], ["C", 0.9983, 0.8336, 0.6105], ["C", 0.9976, 0.3341, 0.6098], ["Si", 0.166, 0.6665, 0.5671], ["Si", 0.3335, 0.0004, 0.5674], ["Si", 0.166, 0.1663, 0.5681], ["Si", 0.3329, 0.4998, 0.567], ["Si", 0.4999, 0.8339, 0.5672], ["Si", 0.4989, 0.3326, 0.5679], ["Si", 0.6662, 0.6665, 0.5672], ["Si", 0.8328, 0.0002, 0.5674], ["Si", 0.6662, 0.1663, 0.5674], ["Si", 0.8326, 0.4997, 0.5673], ["Si", 0.9996, 0.8335, 0.5674], ["Si", 0.9995, 0.3334, 0.567], ["C", 0.1667, 0.5, 0.5529], ["C", 0.3333, 0.8333, 0.5529], ["C", 0.1667, 1.0, 0.5529], ["C", 0.3333, 0.3333, 0.5529], ["C", 0.5, 0.6667, 0.5529], ["C", 0.5, 0.1667, 0.5529], ["C", 0.6667, 0.5, 0.5529], ["C", 0.8333, 0.8333, 0.5529], ["C", 0.6667, 1.0, 0.5529], ["C", 0.8333, 0.3333, 0.5529], ["C", 0.0, 0.6667, 0.5529], ["C", 0.0, 0.1667, 0.5529], ["Si", 0.1667, 0.5, 0.5098], ["Si", 0.3333, 0.8333, 0.5098], ["Si", 0.1667, 1.0, 0.5098], ["Si", 0.3333, 0.3333, 0.5098], ["Si", 0.5, 0.6667, 0.5098], ["Si", 0.5, 0.1667, 0.5098], ["Si", 0.6667, 0.5, 0.5098], ["Si", 0.8333, 0.8333, 0.5098], ["Si", 0.6667, 1.0, 0.5098], ["Si", 0.8333, 0.3333, 0.5098], ["Si", 0.0, 0.6667, 0.5098], ["Si", 0.0, 0.1667, 0.5098], ["C", 0.1667, 0.6667, 0.4954], ["C", 0.3333, 0.0, 0.4954], ["C", 0.1667, 0.1667, 0.4954], ["C", 0.3333, 0.5, 0.4954], ["C", 0.5, 0.8333, 0.4954], ["C", 0.5, 0.3333, 0.4954], ["C", 0.6667, 0.6667, 0.4954], ["C", 0.8333, 0.0, 0.4954], ["C", 0.6667, 0.1667, 0.4954], ["C", 0.8333, 0.5, 0.4954], ["C", 0.0, 0.8333, 0.4954], ["C", 0.0, 0.3333, 0.4954], ["Si", 0.1667, 0.6667, 0.4524], ["Si", 0.3333, 0.0, 0.4524], ["Si", 0.1667, 0.1667, 0.4524], ["Si", 0.3333, 0.5, 0.4524], ["Si", 0.5, 0.8333, 0.4524], ["Si", 0.5, 0.3333, 0.4524], ["Si", 0.6667, 0.6667, 0.4524], ["Si", 0.8333, 0.0, 0.4524], ["Si", 0.6667, 0.1667, 0.4524], ["Si", 0.8333, 0.5, 0.4524], ["Si", 0.0, 0.8333, 0.4524], ["Si", 0.0, 0.3333, 0.4524], ["C", 1.0, 0.5, 0.4382], ["C", 0.1667, 0.8333, 0.4382], ["C", 0.0, 0.0, 0.4382], ["C", 0.1667, 0.3333, 0.4382], ["C", 0.3333, 0.6667, 0.4382], ["C", 0.3333, 0.1667, 0.4382], ["C", 0.5, 0.5, 0.4382], ["C", 0.6667, 0.8333, 0.4382], ["C", 0.5, 1.0, 0.4382], ["C", 0.6667, 0.3333, 0.4382], ["C", 0.8333, 0.6667, 0.4382], ["C", 0.8333, 0.1667, 0.4382], ["Si", 1.0, 0.5, 0.395], ["Si", 0.1667, 0.8333, 0.395], ["Si", 0.0, 0.0, 0.395], ["Si", 0.1667, 0.3333, 0.395], ["Si", 0.3333, 0.6667, 0.395], ["Si", 0.3333, 0.1667, 0.395], ["Si", 0.5, 0.5, 0.395], ["Si", 0.6667, 0.8333, 0.395], ["Si", 0.5, 1.0, 0.395], ["Si", 0.6667, 0.3333, 0.395], ["Si", 0.8333, 0.6667, 0.395], ["Si", 0.8333, 0.1667, 0.395], ["C", 0.1667, 0.6667, 0.3806], ["C", 0.3333, 0.0, 0.3806], ["C", 0.1667, 0.1667, 0.3806], ["C", 0.3333, 0.5, 0.3806], ["C", 0.5, 0.8333, 0.3806], ["C", 0.5, 0.3333, 0.3806], ["C", 0.6667, 0.6667, 0.3806], ["C", 0.8333, 0.0, 0.3806], ["C", 0.6667, 0.1667, 0.3806], ["C", 0.8333, 0.5, 0.3806], ["C", 0.0, 0.8333, 0.3806], ["C", 0.0, 0.3333, 0.3806], ["H", 0.1667, 0.6667, 0.3562], ["H", 0.3333, 0.0, 0.3562], ["H", 0.1667, 0.1667, 0.3562], ["H", 0.3333, 0.5, 0.3562], ["H", 0.5, 0.8333, 0.3562], ["H", 0.5, 0.3333, 0.3562], ["H", 0.6667, 0.6667, 0.3562], ["H", 0.8333, 0.0, 0.3562], ["H", 0.6667, 0.1667, 0.3562], ["H", 0.8333, 0.5, 0.3562], ["H", 0.0, 0.8333, 0.3562], ["H", 0.0, 0.3333, 0.3562], ["Si", 0.0023, 0.4992, 0.9984], ["Si", 0.172, 0.8351, 0.9999], ["Si", 0.0024, 0.9994, 0.0006], ["Si", 0.1701, 0.3347, 0.9982], ["Si", 0.3355, 0.6665, 0.9999], ["Si", 0.3324, 0.1638, 0.0007], ["Si", 0.5027, 0.4983, 0.9998], ["Si", 0.6689, 0.8311, 0.9997], ["Si", 0.5048, 0.0031, 0.0022], ["Si", 0.6691, 0.3298, 0.9988], ["Si", 0.834, 0.6683, 0.9988], ["Si", 0.8361, 0.1653, 0.0014], ["C", 0.1681, 0.6666, 0.0136], ["C", 0.3354, 0.0002, 0.015], ["C", 0.1674, 0.167, 0.0142], ["C", 0.3363, 0.5009, 0.0139], ["C", 0.5025, 0.8326, 0.014], ["C", 0.5022, 0.3302, 0.0135], ["C", 0.6678, 0.6654, 0.0143], ["C", 0.8353, 0.9983, 0.0141], ["C", 0.6716, 0.1683, 0.0156], ["C", 0.8347, 0.5, 0.0121], ["C", 0.0034, 0.8328, 0.0138], ["C", 0.0024, 0.3333, 0.0136], ["Si", 0.1666, 0.6665, 0.057], ["Si", 0.3333, 0.0, 0.0578], ["Si", 0.1666, 0.167, 0.0572], ["Si", 0.3337, 0.5002, 0.057], ["Si", 0.5004, 0.8325, 0.0573], ["Si", 0.5006, 0.3325, 0.057], ["Si", 0.6665, 0.6663, 0.0572], ["Si", 0.8337, 0.9996, 0.0574], ["Si", 0.6677, 0.1676, 0.0579], ["Si", 0.8333, 0.4998, 0.0564], ["Si", 0.0007, 0.833, 0.0571], ["Si", 0.0006, 0.3335, 0.0569], ["C", 0.1667, 0.5, 0.0716], ["C", 0.3333, 0.8333, 0.0716], ["C", 0.1667, 1.0, 0.0716], ["C", 0.3333, 0.3333, 0.0716], ["C", 0.5, 0.6667, 0.0716], ["C", 0.5, 0.1667, 0.0716], ["C", 0.6667, 0.5, 0.0716], ["C", 0.8333, 0.8333, 0.0716], ["C", 0.6667, 1.0, 0.0716], ["C", 0.8333, 0.3333, 0.0716], ["C", 0.0, 0.6667, 0.0716], ["C", 0.0, 0.1667, 0.0716], ["Si", 0.1667, 0.5, 0.1148], ["Si", 0.3333, 0.8333, 0.1148], ["Si", 0.1667, 1.0, 0.1148], ["Si", 0.3333, 0.3333, 0.1148], ["Si", 0.5, 0.6667, 0.1148], ["Si", 0.5, 0.1667, 0.1148], ["Si", 0.6667, 0.5, 0.1148], ["Si", 0.8333, 0.8333, 0.1148], ["Si", 0.6667, 1.0, 0.1148], ["Si", 0.8333, 0.3333, 0.1148], ["Si", 0.0, 0.6667, 0.1148], ["Si", 0.0, 0.1667, 0.1148], ["C", 0.1667, 0.6667, 0.1291], ["C", 0.3333, 0.0, 0.1291], ["C", 0.1667, 0.1667, 0.1291], ["C", 0.3333, 0.5, 0.1291], ["C", 0.5, 0.8333, 0.1291], ["C", 0.5, 0.3333, 0.1291], ["C", 0.6667, 0.6667, 0.1291], ["C", 0.8333, 0.0, 0.1291], ["C", 0.6667, 0.1667, 0.1291], ["C", 0.8333, 0.5, 0.1291], ["C", 0.0, 0.8333, 0.1291], ["C", 0.0, 0.3333, 0.1291], ["Si", 0.1667, 0.6667, 0.1722], ["Si", 0.3333, 0.0, 0.1722], ["Si", 0.1667, 0.1667, 0.1722], ["Si", 0.3333, 0.5, 0.1722], ["Si", 0.5, 0.8333, 0.1722], ["Si", 0.5, 0.3333, 0.1722], ["Si", 0.6667, 0.6667, 0.1722], ["Si", 0.8333, 0.0, 0.1722], ["Si", 0.6667, 0.1667, 0.1722], ["Si", 0.8333, 0.5, 0.1722], ["Si", 0.0, 0.8333, 0.1722], ["Si", 0.0, 0.3333, 0.1722], ["C", 1.0, 0.5, 0.1864], ["C", 0.1667, 0.8333, 0.1864], ["C", 0.0, 0.0, 0.1864], ["C", 0.1667, 0.3333, 0.1864], ["C", 0.3333, 0.6667, 0.1864], ["C", 0.3333, 0.1667, 0.1864], ["C", 0.5, 0.5, 0.1864], ["C", 0.6667, 0.8333, 0.1864], ["C", 0.5, 1.0, 0.1864], ["C", 0.6667, 0.3333, 0.1864], ["C", 0.8333, 0.6667, 0.1864], ["C", 0.8333, 0.1667, 0.1864], ["Si", 1.0, 0.5, 0.2295], ["Si", 0.1667, 0.8333, 0.2295], ["Si", 0.0, 0.0, 0.2295], ["Si", 0.1667, 0.3333, 0.2295], ["Si", 0.3333, 0.6667, 0.2295], ["Si", 0.3333, 0.1667, 0.2295], ["Si", 0.5, 0.5, 0.2295], ["Si", 0.6667, 0.8333, 0.2295], ["Si", 0.5, 1.0, 0.2295], ["Si", 0.6667, 0.3333, 0.2295], ["Si", 0.8333, 0.6667, 0.2295], ["Si", 0.8333, 0.1667, 0.2295], ["C", 0.1667, 0.6667, 0.2439], ["C", 0.3333, 0.0, 0.2439], ["C", 0.1667, 0.1667, 0.2439], ["C", 0.3333, 0.5, 0.2439], ["C", 0.5, 0.8333, 0.2439], ["C", 0.5, 0.3333, 0.2439], ["C", 0.6667, 0.6667, 0.2439], ["C", 0.8333, 0.0, 0.2439], ["C", 0.6667, 0.1667, 0.2439], ["C", 0.8333, 0.5, 0.2439], ["C", 0.0, 0.8333, 0.2439], ["C", 0.0, 0.3333, 0.2439], ["H", 0.1667, 0.6667, 0.2683], ["H", 0.3333, 0.0, 0.2683], ["H", 0.1667, 0.1667, 0.2683], ["H", 0.3333, 0.5, 0.2683], ["H", 0.5, 0.8333, 0.2683], ["H", 0.5, 0.3333, 0.2683], ["H", 0.6667, 0.6667, 0.2683], ["H", 0.8333, 0.0, 0.2683], ["H", 0.6667, 0.1667, 0.2683], ["H", 0.8333, 0.5, 0.2683], ["H", 0.0, 0.8333, 0.2683], ["H", 0.0, 0.3333, 0.2683], ["N", 0.1853, 0.3474, 0.9595], ["Hf", 0.6719, 0.1381, 0.6926], ["N", 0.386, 0.9551, 0.851], ["Ta", 0.7945, 0.8016, 0.9315], ["O", 0.3217, 0.1454, 0.6639], ["N", 0.7884, 0.1935, 0.8398], ["O", 0.6986, 0.478, 0.7857], ["Hf", 0.0743, 0.873, 0.753], ["N", 0.6675, 0.325, 0.6651], ["O", 0.0045, 0.9905, 0.9626], ["N", 0.8293, 0.6645, 0.6646], ["O", 0.2758, 0.6553, 0.8435], ["O", 0.4876, 0.0748, 0.7196], ["O", 0.4943, 0.3164, 0.9035], ["Hf", 0.4346, 0.6171, 0.6912], ["N", 0.13, 0.3281, 0.8323], ["N", 0.2285, 0.0689, 0.7324], ["O", 0.9847, 0.8432, 0.9139], ["Hf", 0.2168, 0.7864, 0.8704], ["O", 0.1522, 0.2039, 0.7787], ["O", 0.5007, 0.4827, 0.963], ["O", 0.6629, 0.6486, 0.9079], ["N", 0.7317, 0.644, 0.8339], ["Hf", 0.9245, 0.6672, 0.8156], ["O", 0.0518, 0.7696, 0.8495], ["O", 0.3764, 0.4662, 0.7256], ["Hf", 0.3912, 0.1376, 0.8699], ["O", 0.8307, 0.6861, 0.9622], ["O", 0.5685, 0.3093, 0.8489], ["Ta", 0.679, 0.1516, 0.9394], ["O", 0.1759, 0.8425, 0.6611], ["N", 0.8662, 0.3587, 0.714], ["O", 0.6767, 0.7325, 0.7753], ["O", 0.2521, 0.6844, 0.9062], ["O", 0.7339, 0.0277, 0.7179], ["O", 0.8868, 0.9983, 0.8426], ["O", 0.0609, 0.4205, 0.8892], ["Ta", 0.2476, 0.2547, 0.7415], ["Hf", 0.0785, 0.0967, 0.8202], ["O", 0.9616, 0.9714, 0.6627], ["O", 0.6735, 0.3059, 0.9608], ["O", 0.2255, 0.1161, 0.8482], ["O", 0.2844, 0.9527, 0.9066], ["Hf", 0.1615, 0.4938, 0.9338], ["O", 0.4395, 0.7858, 0.7179], ["O", 0.6715, 0.2437, 0.7647], ["O", 0.9205, 0.3157, 0.778], ["Hf", 0.4318, 0.8411, 0.8181], ["Ta", 0.5289, 0.4109, 0.8127], ["O", 0.4584, 0.7985, 0.774], ["Ta", 0.8225, 0.4386, 0.7522], ["Hf", 0.4353, 0.1134, 0.7631], ["O", 0.8387, 0.1799, 0.6625], ["Hf", 0.3777, 0.8572, 0.9343], ["O", 0.4436, 0.483, 0.7872], ["O", 0.5581, 0.9737, 0.9084], ["N", 0.606, 0.8501, 0.8382], ["O", 0.4889, 0.5089, 0.6617], ["Ta", 0.0497, 0.3745, 0.6947], ["O", 0.8258, 0.1571, 0.9631], ["N", 0.7404, 0.511, 0.7242], ["Hf", 0.6283, 0.8581, 0.7446], ["O", 0.2051, 0.5735, 0.7803], ["O", 0.8036, 0.9499, 0.9054], ["O", 0.1564, 0.357, 0.6613], ["O", 0.1801, 0.5423, 0.7137], ["O", 0.535, 0.0453, 0.7977], ["N", 0.6354, 0.7063, 0.7154], ["O", 0.9261, 0.8586, 0.7233], ["O", 0.1948, 0.8551, 0.9616], ["O", 0.016, 0.4986, 0.9612], ["Hf", 0.2714, 0.4775, 0.8625], ["O", 0.4164, 0.22, 0.8002], ["O", 0.0905, 0.2515, 0.7184], ["O", 0.663, 0.825, 0.6617], ["O", 0.9891, 0.4941, 0.6623], ["O", 0.2084, 0.1478, 0.9094], ["Ta", 0.755, 0.8208, 0.8149], ["N", 0.9624, 0.4935, 0.8303], ["Hf", 0.3531, 0.3374, 0.9352], ["Ta", 0.0714, 0.433, 0.8056], ["O", 0.3346, 0.6698, 0.6601], ["O", 0.3168, 0.4636, 0.9063], ["O", 0.7732, 0.2121, 0.8992], ["O", 0.9758, 0.6276, 0.769], ["O", 0.314, 0.1534, 0.9628], ["Ta", 0.8864, 0.3715, 0.8676], ["O", 0.4504, 0.4688, 0.8507], ["O", 0.457, 0.3059, 0.7451], ["O", 0.166, 0.8006, 0.7206], ["O", 0.3291, 0.6729, 0.9616], ["N", 0.5153, 0.0116, 0.9637], ["Ta", 0.8132, 0.4853, 0.6843], ["O", 0.2698, 0.8944, 0.7737], ["N", 0.9705, 0.8779, 0.798], ["O", 0.7691, 0.0031, 0.7836], ["Hf", 0.5771, 0.5351, 0.7476], ["Ta", 0.8157, 0.8141, 0.6872], ["Hf", 0.2719, 0.7231, 0.7462], ["O", 0.6788, 0.8303, 0.9622], ["Hf", 0.7222, 0.009, 0.8712], ["O", 0.499, 0.0104, 0.663], ["Ta", 0.146, 0.9869, 0.934], ["Hf", 0.6327, 0.494, 0.8784], ["O", 0.813, 0.4827, 0.8841], ["Ta", 0.7393, 0.1511, 0.7972], ["Hf", 0.3018, 0.9882, 0.6916]]}, "definitions": "The barrier for holes is the channel's valence edge less the insulator's, and that for electrons is the insulator's conduction edge less the channel's. By our own rule, the glass's valence edge passes over one filled level for every 20 anions, which in oxides usually puts it 0.2 to 0.7 eV under the highest, and with nitrogen can put it further. Its conduction edge passes over up to as many empty levels that are spread over fewer than ten atoms.", "run_times": ["r²SCAN and HSE06 on the channel's crystal (8 atoms): 8 s on 16 vCPUs (Intel Xeon).", "melt, quench and vibrations of the glass with PET-MAD, 6 runs (105 atoms): 823 to 2,530 s each on 4 vCPUs (AMD EPYC, Intel Xeon).", "r²SCAN relaxation of the glass in the DFT code, 6 runs (105 atoms): 211 to 1,931 s each on 16 vCPUs (AMD EPYC, Intel Xeon).", "levels of the glass in the DFT code, once with HSE06 and twice with dielectric-dependent PBE0, 6 runs (105 atoms): 334 to 1,585 s each on 16 vCPUs (AMD EPYC, Intel Xeon).", "melt and quench of the insulator on the channel with PET-MAD, 10 runs (275 atoms): 634 to 3,030 s each on 16 vCPUs (AMD EPYC, Intel Xeon).", "r²SCAN relaxation of the stack in the DFT code, 10 runs (371 atoms): 247 to 901 s each on 16 vCPUs (AMD EPYC, Intel Xeon)."]}